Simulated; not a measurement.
{"formula": "GdYCr2O8", "space_group": "I-4m2", "property": "electric field gradients and quadrupole couplings", "method": {"name": "r²SCAN+U (U = 1 eV on Cr)", "program": "dft", "known_error": "In our tests on 74 crystals, none a known magnet or with a U, 83 quadrupole couplings lay typically 10% from the measured ones, but small ones can be far off, and in four salts with nearly degenerate d orbitals Fe's Mössbauer splittings were mostly 1.6 to 3 times too large."}, "notes": ["The gradients are for atoms at rest. Vzz is the tensor's principal value of largest size. A coupling is the size of eQVzz/h, for the isotope's tabulated quadrupole moment Q (Stone, IAEA, INDC(NDS)-0833, 2021). A site's number counts its element's sites in the structure's order.", "Spin–orbit coupling is left out, which can move the gradients at and beside Gd. In our tests it moved some heavy elements' by next to nothing, and Bi's in Bi₂Se₃ by over half.", "The gradient at Gd is less sure than the known error says: in our tests on three metals, Gd's was 0.4 to 1.6 times the measured one.", "The gradients are those of the magnetic state, whose order, uneven filling of the orbitals or slight distortion can give a site a gradient or an asymmetry that the structure's symmetry forbids. Where it makes a site's atoms differ, the largest is given. An NQR line leaves out the hyperfine field of that order, which would split it.", "The remaining notes are on the crystal's structure and ground state.", "In our tests on oxides, the gap in r²SCAN with a U missed measured ones by 0.5 eV on average, and was about as often too wide as too narrow.", "r²SCAN+U can choose the wrong magnetic order, or give one to a crystal that really has none."], "caution": "Some of these results are doubtful; see the notes after them.", "structure": {"cell": {"a": 7.154, "c": 6.272}, "sites": [["Gd", "2a", 0, 0, 0], ["Y", "2c", 0, 0.5, 0.25], ["Cr", "2b", 0, 0, 0.5], ["Cr", "2d", 0, 0.5, 0.75], ["O", "8i", 0.184, 0, 0.6712], ["O", "8i", 0.32, 0, 0.0754]], "relaxed_in": "r²SCAN+U (U = 1 eV on Cr)", "starting_structure": "a guess, made by putting other elements into another crystal's structure, and relaxing or resizing it with learned potentials"}, "values": {"sites": {"Gd": {"Vzz_1e21_V_per_m2": 2.38, "asymmetry": 0.0, "isotope": "155Gd", "quadrupole_coupling_size_MHz": 73.2, "highest_NQR_line_MHz": 36.6}, "Y": {"Vzz_1e21_V_per_m2": 3.37, "asymmetry": 0.0}, "Cr1": {"Vzz_1e21_V_per_m2": -13.3, "asymmetry": 0.0, "isotope": "53Cr", "quadrupole_coupling_size_MHz": 48.1, "highest_NQR_line_MHz": 24.1}, "Cr2": {"Vzz_1e21_V_per_m2": 5.5, "asymmetry": 0.0, "isotope": "53Cr", "quadrupole_coupling_size_MHz": 19.9, "highest_NQR_line_MHz": 9.97}, "O1": {"Vzz_1e21_V_per_m2": 4.07, "asymmetry": 0.94, "Vzz_axis": "towards a neighbouring Cr", "isotope": "17O", "quadrupole_coupling_size_MHz": 2.52, "highest_NQR_line_MHz": 0.672}, "O2": {"Vzz_1e21_V_per_m2": -4.94, "asymmetry": 0.75, "Vzz_axis": "at right angles to c", "isotope": "17O", "quadrupole_coupling_size_MHz": 3.06, "highest_NQR_line_MHz": 0.844}}}, "ground_state": {"method": "r²SCAN+U", "program": "dft", "energy_above_hull_meV_per_atom": 4, "magnetic_order": "ferromagnetic"}, "notes_on_the_results": {"notes": ["By Löwdin's projections, O1's p orbital along the axis of Vzz holds 1.53 electrons, and the two across it 1.66 each on average; O2's p orbital along the axis of Vzz holds 1.72 electrons, and the two across it 1.56 each on average. These counts move charge from anions to cations, so they compare only between sites with like neighbours, and to about 0.03 electron. In our tests an imbalance of under 0.2 electron followed the gradient poorly.", "Where the asymmetry is near 1, Vzz's sign and axis say little.", "The remaining notes are on the crystal's structure and ground state.", "The electrons with a U may settle in several states, and this is the lowest that a search found in this cell."]}, "run_times": {"this_property": ["r²SCAN+U single point with electric field gradients (12 atoms, 256 k-points, spin-polarised): 2.1 min on 4 vCPUs (Intel Xeon).", "r²SCAN+U single point (12 atoms, 256 k-points, spin-polarised): 4.0 min on 4 vCPUs (Intel Xeon).", "Together these used 25 vCPU-minutes."]}}